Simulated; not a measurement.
{"material": "amorphous SiO₂/largely crystalline HfO₂ with an oxide layer of 50% Ra and 50% Zr, at 10.9×10¹⁴ cations/cm²", "family": "thinner and thicker dipole layers between amorphous silica and largely crystalline hafnia", "design": {"dopant": "Ra", "codopant": "Zr", "share": 50, "cations": 12}, "added_cations_1e14_per_cm2": {"Ra": 5.44, "Zr": 5.44}, "method": "Learned potentials made this structure. NEP89 quenched the two films, and PET-MAD relaxed them, and then, with every mass set to 25 u, melted the middle of the stack at 5000 K, held it at 3200 K for 4.5 ps, cooled it to 1400 K in 9 ps and then to 100 K, and relaxed it. r²SCAN at 500 eV (PAW, Γ point, dipole correction) then relaxed it for up to 12 steps, towards 0.12 eV/Å. Atoms tagged 0 stayed where the potentials put them, and those tagged 2 moved as one body. The undoped stacks' and crystalline oxides' values were calculated beforehand in the DFT code, with the same PAW files. A threshold shift is the vacuum step of a blank, which is the same stack with a layer of HfO₂, less this stack's. The blank's layer has as many cations as this one. What HSE06 adds to the blank is taken from a blank with eight. No cell was tested for whether bonds still join the silica to the hafnia.", "check_against_measurements": "At this dose the method failed its check. With La, Al and Y, mean shifts from the blank were 0.37 V off, where predicting no shift gives 0.29, though the three came out in the measured order. From the stack with no layer, which wasn't the check's zero, they were 0.20 V off. The measured values were interpolated or scaled from other doses, and the other elements and quantities are unchecked at this one. No measured shift was compared for Ra. No measured shift was compared for Zr.", "limits": "There is no silicon channel, gate metal or fixed charge, and the layer was put at the interface by hand. The potentials have no explicit long-range electrostatics. PET-MAD's energies favour large dipoles more than r²SCAN's do, so it probably exaggerates differences between layers. The slab's free faces can set its gap. The melt's height is fixed by an assumed volume for each oxide, which the added thickness mostly repeats.", "note": "This is one small glass. Its step scatters from glass to glass by 0.6 to 1.2 V, depending on the layer, so only the mean of many is a prediction. A state's shares are as the DFT code divides it among the atoms, and another division would give other shares.", "zero_of_the_shifts": "The blank only adds HfO₂ to HfO₂, which should shift nothing, yet its vacuum step lies 0.41 ± 0.05 V from that of the stack with no layer, for an unknown cause. So the zero of these shifts is unsure by about that much, and those from the blank were mostly more negative than the measured ones.", "threshold_shift_of_all_cells_V": {"mean": -0.946, "standard_error": 0.072, "cells": 127, "mean_from_the_stack_with_no_layer": -0.534}, "r2SCAN": {"vacuum_step_hafnia_less_silica_eV": -0.886, "slab_gap_eV": 4.3, "highest_filled_state_shares": {"O": 0.9, "Si": 0.0, "Hf": 0.03, "Ra": 0.05, "Zr": 0.02}, "lowest_empty_state_shares": {"O": 0.6, "Si": 0.03, "Hf": 0.03, "Ra": 0.21, "Zr": 0.13}, "threshold_shift_V": -0.907, "largest_force_left_eV_per_angstrom": 0.132, "dopants": {"Ra": {"effective_coordination_number": 5.51, "oxygen_bond_angstrom": 2.791, "share_of_its_oxygens_on_Si": 0.19, "share_of_its_oxygens_on_Hf": 0.65}, "Zr": {"effective_coordination_number": 5.16, "oxygen_bond_angstrom": 2.067, "share_of_its_oxygens_on_Si": 0.38, "share_of_its_oxygens_on_Hf": 0.38}}, "Si_O_Si_bridges": 43, "oxygens_on_one_Si": 10, "O_O_bonds": 0}, "structure_from_the_learned_potentials": {"cell_angstrom": [10.5, 10.5, 31.0], "elements": "O O O O O O Si Si Si O O O Si O Si Si Si Si O O O O O Si O O O Si O O Si O O O Si O O O Si O O Si O O O O O Si Si O Si O O O O O Si O O Si O Si O Si Si Si O O Si O O O O Hf Hf O Hf Hf O O Hf O O O Hf O O O O O O O Hf O Hf O O O O O Hf Hf O O O Hf Hf Hf O Hf O Hf O O O Hf O Hf O O O O O Hf O O O O O Hf O O Hf O Hf O O O Hf O O Hf Hf O Ra Zr O O Zr Zr O Zr O O O O O Ra Zr O Zr O O O Ra O O Ra O Ra O O O Ra", "tags": "110011000000110100011000011101011011011011000001000010111000010101010111122221121222212121222121212221222112111121121212212111122212111111112212111111111111111111111111111111", "positions_angstrom": [[2.12, 6.374, 13.189], [3.066, 5.796, 10.603], [2.245, 6.961, 5.853], [9.739, 0.756, 5.066], [10.085, 1.529, 10.116], [3.568, 0.19, 9.838], [4.377, 3.445, 6.634], [8.325, 4.834, 6.414], [2.793, 5.748, 6.781], [3.972, 4.904, 6.002], [1.731, 2.239, 8.704], [9.006, 8.667, 5.394], [3.378, 1.052, 11.236], [10.132, 7.364, 13.956], [6.05, 4.673, 8.642], [6.83, 0.677, 9.564], [5.438, 9.182, 6.47], [8.047, 7.608, 6.191], [8.058, 1.578, 6.837], [4.587, 1.978, 11.71], [4.089, 8.118, 10.09], [2.16, 9.079, 7.603], [0.265, 2.458, 6.643], [9.608, 6.411, 8.425], [4.755, 3.789, 8.194], [6.899, 4.01, 9.814], [3.403, 8.777, 14.296], [9.574, 10.496, 10.204], [3.973, 8.956, 5.795], [8.84, 3.695, 11.429], [6.451, 1.424, 6.715], [1.926, 1.751, 11.222], [6.045, 0.876, 18.453], [10.213, 9.863, 7.273], [9.949, 4.766, 10.969], [0.648, 3.937, 10.298], [1.187, 9.284, 5.196], [5.512, 6.04, 9.335], [2.307, 9.592, 13.403], [9.506, 5.06, 7.527], [9.458, 5.957, 9.979], [3.161, 5.52, 12.187], [5.422, 9.258, 8.113], [1.712, 4.614, 7.253], [3.032, 2.526, 6.52], [6.487, 8.022, 6.064], [5.645, 2.652, 6.002], [4.005, 6.595, 9.542], [9.346, 2.083, 5.977], [3.34, 6.514, 8.094], [2.411, 8.58, 6.067], [6.914, 4.845, 7.261], [5.937, 10.062, 10.399], [8.411, 7.38, 7.8], [0.277, 9.518, 9.687], [8.241, 10.437, 9.253], [0.959, 2.363, 10.099], [0.404, 7.352, 8.196], [8.251, 6.157, 5.477], [1.647, 2.975, 7.275], [6.047, 0.08, 5.911], [0.572, 6.073, 13.649], [5.942, 1.275, 8.247], [7.312, 3.257, 11.166], [10.173, 9.781, 5.652], [4.652, 9.514, 9.53], [8.738, 3.546, 5.493], [1.147, 10.424, 14.257], [0.667, 8.96, 8.217], [6.625, 3.535, 12.594], [9.213, 10.094, 11.746], [3.318, 10.466, 12.471], [1.871, 7.076, 21.786], [2.095, 4.467, 24.402], [9.092, 4.461, 24.408], [0.344, 0.325, 24.11], [0.349, 7.05, 25.503], [7.514, 8.309, 21.733], [6.711, 6.616, 21.061], [7.346, 5.576, 24.123], [7.394, 2.31, 18.555], [7.346, 0.327, 24.117], [5.598, 5.906, 25.934], [0.328, 3.047, 23.919], [3.845, 1.797, 25.503], [9.306, 7.334, 21.172], [2.094, 0.657, 25.92], [3.98, 1.532, 20.167], [5.592, 3.095, 25.887], [2.151, 9.592, 22.268], [2.104, 8.35, 25.866], [3.862, 8.299, 23.914], [0.34, 1.798, 25.502], [1.42, 6.387, 18.878], [3.853, 7.052, 25.502], [2.006, 3.863, 17.571], [9.099, 8.348, 25.88], [0.636, 4.154, 20.124], [2.099, 5.91, 25.926], [2.087, 3.097, 25.869], [5.599, 9.712, 24.398], [0.313, 8.462, 21.79], [9.095, 0.652, 25.928], [3.848, 0.327, 24.108], [5.603, 8.348, 25.878], [7.226, 2.932, 21.812], [5.674, 0.314, 20.533], [5.598, 4.461, 24.41], [2.143, 1.732, 21.94], [3.86, 2.814, 21.781], [2.096, 4.272, 22.263], [5.472, 5.321, 20.258], [5.59, 0.652, 25.925], [5.592, 1.642, 22.097], [2.796, 6.548, 16.257], [7.343, 1.798, 25.51], [5.589, 4.225, 22.172], [9.094, 9.711, 24.401], [4.834, 4.707, 15.152], [9.102, 5.905, 25.932], [3.853, 3.048, 23.921], [0.781, 9.389, 20.088], [3.85, 5.574, 24.118], [2.105, 0.462, 20.305], [7.566, 1.442, 20.498], [5.57, 9.3, 22.197], [9.07, 3.765, 22.162], [9.086, 3.095, 25.885], [7.341, 3.045, 23.925], [2.097, 9.716, 24.394], [9.109, 9.574, 22.31], [0.345, 5.573, 24.117], [3.67, 8.31, 21.787], [1.831, 1.16, 18.398], [0.468, 2.987, 21.795], [0.204, 1.626, 20.34], [10.214, 7.228, 16.893], [9.187, 1.768, 17.887], [1.156, 5.661, 17.003], [5.497, 5.65, 18.271], [0.343, 8.298, 23.917], [7.351, 7.052, 25.509], [2.198, 5.569, 20.483], [7.352, 8.296, 23.919], [9.106, 3.298, 15.092], [8.686, 7.408, 15.692], [4.556, 6.061, 12.798], [10.412, 5.352, 12.382], [0.526, 2.775, 18.509], [3.924, 6.786, 14.657], [7.942, 5.585, 15.178], [10.11, 9.375, 13.388], [4.012, 6.776, 20.471], [2.997, 3.994, 12.638], [5.578, 7.324, 15.531], [4.858, 1.836, 14.587], [3.732, 4.184, 20.229], [8.863, 5.849, 19.187], [6.292, 5.445, 16.366], [8.587, 9.275, 14.81], [4.774, 3.349, 13.385], [7.492, 7.259, 17.294], [7.196, 1.699, 10.766], [7.032, 9.263, 20.042], [4.029, 2.383, 17.13], [3.85, 9.564, 20.197], [6.997, 3.866, 19.918], [9.316, 9.708, 18.522], [0.568, 5.149, 14.962], [5.869, 10.226, 13.406], [1.302, 8.767, 12.45], [10.022, 4.277, 17.425], [6.893, 3.52, 17.012], [4.865, 8.243, 17.984]]}, "structure_after_r2SCAN": {"cell_angstrom": [10.5, 10.5, 31.0], "elements": "O O O O O O Si Si Si O O O Si O Si Si Si Si O O O O O Si O O O Si O O Si O O O Si O O O Si O O Si O O O O O Si Si O Si O O O O O Si O O Si O Si O Si Si Si O O Si O O O O Hf Hf O Hf Hf O O Hf O O O Hf O O O O O O O Hf O Hf O O O O O Hf Hf O O O Hf Hf Hf O Hf O Hf O O O Hf O Hf O O O O O Hf O O O O O Hf O O Hf O Hf O O O Hf O O Hf Hf O Ra Zr O O Zr Zr O Zr O O O O O Ra Zr O Zr O O O Ra O O Ra O Ra O O O Ra", "tags": "110011000000110100011000011101011011011011000001000010111000010101010111122221121222212121222121212221222112111121121212212111122212111111112212111111111111111111111111111111", "positions_angstrom": [[2.226, 6.403, 13.054], [3.091, 5.728, 10.534], [2.245, 6.961, 5.853], [9.739, 0.756, 5.066], [10.108, 1.555, 10.081], [3.616, 0.244, 9.79], [4.377, 3.445, 6.634], [8.325, 4.834, 6.414], [2.793, 5.748, 6.781], [3.972, 4.904, 6.002], [1.731, 2.239, 8.704], [9.006, 8.667, 5.394], [3.478, 1.165, 11.172], [10.364, 7.469, 13.865], [6.05, 4.673, 8.642], [6.848, 0.674, 9.565], [5.438, 9.182, 6.47], [8.047, 7.608, 6.191], [8.058, 1.578, 6.837], [4.635, 2.199, 11.522], [4.087, 8.126, 10.075], [2.16, 9.079, 7.603], [0.265, 2.458, 6.643], [9.608, 6.411, 8.425], [4.755, 3.789, 8.194], [6.903, 4.011, 9.804], [3.673, 8.751, 14.022], [9.594, 10.524, 10.192], [3.973, 8.956, 5.795], [8.902, 3.69, 11.349], [6.451, 1.424, 6.715], [1.962, 1.746, 11.212], [6.216, 1.23, 18.378], [10.213, 9.863, 7.273], [9.998, 4.784, 10.957], [0.709, 3.958, 10.297], [1.187, 9.284, 5.196], [5.533, 6.06, 9.303], [2.55, 9.614, 13.241], [9.506, 5.06, 7.527], [9.481, 5.974, 9.975], [3.199, 5.433, 12.116], [5.422, 9.258, 8.113], [1.712, 4.614, 7.253], [3.032, 2.526, 6.52], [6.487, 8.022, 6.064], [5.645, 2.652, 6.002], [4.022, 6.598, 9.532], [9.346, 2.083, 5.977], [3.34, 6.514, 8.094], [2.411, 8.58, 6.067], [6.914, 4.845, 7.261], [5.96, 10.059, 10.396], [8.411, 7.38, 7.8], [0.288, 9.533, 9.673], [8.259, 10.433, 9.24], [0.989, 2.376, 10.111], [0.404, 7.352, 8.196], [8.251, 6.157, 5.477], [1.647, 2.975, 7.275], [6.047, 0.08, 5.911], [0.702, 6.113, 13.573], [5.942, 1.275, 8.247], [7.366, 3.259, 11.145], [10.173, 9.781, 5.652], [4.662, 9.53, 9.535], [8.738, 3.546, 5.493], [1.43, 10.377, 14.203], [0.667, 8.96, 8.217], [6.745, 3.544, 12.588], [9.273, 10.153, 11.739], [3.543, 10.601, 12.409], [1.964, 7.429, 21.633], [2.24, 4.789, 24.329], [9.237, 4.783, 24.335], [0.488, 0.648, 24.038], [0.493, 7.373, 25.43], [7.668, 8.643, 21.623], [6.943, 6.89, 21.059], [7.491, 5.898, 24.05], [7.585, 2.613, 18.504], [7.491, 0.649, 24.044], [5.742, 6.229, 25.862], [0.472, 3.37, 23.846], [3.989, 2.12, 25.43], [9.462, 7.848, 20.877], [2.238, 0.98, 25.847], [4.111, 1.849, 20.074], [5.736, 3.417, 25.815], [2.291, 9.945, 22.202], [2.248, 8.673, 25.794], [4.007, 8.622, 23.842], [0.484, 2.121, 25.429], [1.952, 6.61, 18.656], [3.998, 7.375, 25.43], [2.123, 4.01, 17.438], [9.243, 8.67, 25.807], [0.803, 4.504, 20.023], [2.244, 6.233, 25.853], [2.231, 3.42, 25.796], [5.743, 10.035, 24.326], [0.459, 8.846, 21.68], [9.239, 0.975, 25.855], [3.992, 0.649, 24.036], [5.748, 8.671, 25.805], [7.372, 3.24, 21.737], [5.824, 0.618, 20.387], [5.742, 4.784, 24.338], [2.284, 2.087, 21.861], [4.024, 3.118, 21.702], [2.238, 4.618, 22.205], [5.654, 5.664, 20.213], [5.734, 0.974, 25.853], [5.734, 1.95, 21.989], [2.823, 6.676, 15.954], [7.487, 2.121, 25.437], [5.735, 4.539, 22.13], [9.238, 10.034, 24.328], [5.013, 4.85, 15.1], [9.246, 6.227, 25.859], [3.997, 3.37, 23.849], [0.974, 9.716, 19.973], [3.995, 5.897, 24.045], [2.245, 0.801, 20.212], [7.739, 1.754, 20.444], [5.701, 9.627, 22.124], [9.216, 4.108, 22.092], [9.23, 3.418, 25.813], [7.485, 3.368, 23.852], [2.241, 10.039, 24.322], [9.255, 9.911, 22.269], [0.489, 5.896, 24.044], [3.817, 8.669, 21.708], [1.954, 1.389, 18.302], [0.618, 3.347, 21.703], [0.353, 1.971, 20.271], [10.452, 7.399, 16.857], [9.334, 1.999, 17.776], [1.283, 5.77, 16.883], [5.61, 6.002, 18.254], [0.487, 8.62, 23.844], [7.495, 7.375, 25.437], [2.387, 5.866, 20.422], [7.497, 8.619, 23.847], [9.104, 3.466, 15.064], [8.941, 7.528, 15.613], [4.666, 5.89, 12.63], [10.445, 5.389, 12.359], [0.648, 3.001, 18.411], [4.123, 6.754, 14.493], [8.055, 5.805, 15.056], [10.348, 9.453, 13.309], [4.192, 7.08, 20.512], [2.978, 3.963, 12.694], [5.596, 7.492, 15.53], [5.048, 1.915, 14.496], [3.916, 4.506, 20.182], [9.011, 6.08, 19.171], [6.469, 5.768, 16.381], [8.822, 9.402, 14.723], [4.872, 3.428, 13.341], [7.722, 7.384, 17.154], [7.254, 1.697, 10.748], [7.18, 9.599, 19.98], [4.214, 2.604, 17.042], [3.972, 9.863, 20.095], [7.137, 4.167, 19.868], [9.406, 9.883, 18.414], [0.659, 5.217, 14.893], [6.095, 10.256, 13.366], [1.502, 8.884, 12.252], [10.137, 4.513, 17.389], [7.05, 3.816, 16.994], [4.053, 8.247, 17.849]]}, "run_times": ["melt and quench of 2 cells with the learned potential PET-MAD, 64 runs (174 atoms): 2,303 to 6,166 s each on 4 vCPUs (AMD EPYC, Intel Xeon).", "r²SCAN relaxation, 127 runs (174 atoms): 258 to 2,136 s each on 16 vCPUs (AMD EPYC, Intel Xeon).", "HSE06 single point, 4 runs (174 atoms): 678 to 1,135 s each on 16 vCPUs (AMD EPYC)."]}